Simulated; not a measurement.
{"formula": "Mg6PdO8", "space_group": "Fm-3m", "property": "Seebeck coefficient against doping and temperature", "of": {"carriers": "holes"}, "method": {"name": "Boltzmann equation at a constant relaxation time, on r²SCAN's bands with spin–orbit coupling", "program": "The DFT code and BoltzTraP2 26.3.1", "known_error": "In our only tests with gaps over 1 eV in r²SCAN, on three oxides and TiCoSb, whose gaps reach 2.2 eV, it fell short of all 14 measured coefficients, typically by a third."}, "notes": ["BoltzTraP2 interpolated the bands from 37 k-points that symmetry leaves distinct, and misses further points near the edges by about 1 meV.", "Each mass is that of one parabolic band with as many holes and the same conductivity or Seebeck coefficient.", "While one sign of carrier conducts, the coefficient depends on how the relaxation time changes with energy, and not on its length. The second set of values has scattering in proportion to the density of states, which in doped crystals missed measurements by more, nearly always falling short, and sometimes had the wrong sign.", "Doping only moves the Fermi level in the static crystal's bands, which is crude at 10²¹ per cm³. Phonon drag and polarons are left out, and whether the crystal can be so doped or so heated isn't calculated.", "The remaining notes are on the crystal's structure and ground state.", "In our tests on compounds of Rh, Ir, Pd, Pt or Au with oxygen or a halogen, the gap in r²SCAN was typically 30 to 50% narrower than HSE06's, which may itself be too wide."], "caution": "Some of these results are doubtful; see the notes after them.", "structure": {"cell": {"a": 8.429}, "sites": [["Mg", "24d", 0, 0.25, 0.25], ["Pd", "4a", 0, 0, 0], ["O", "8c", 0.25, 0.25, 0.25], ["O", "24e", 0.2377, 0, 0]], "relaxed_in": "r²SCAN", "starting_structure": "a guess, made by putting other elements into another crystal's structure, and relaxing or resizing it with learned potentials"}, "values": {"net_doping_per_cm3": [1e+18, 1e+19, 1e+20, 1e+21], "seebeck_coefficient_microvolt_per_K": {"300 K": [783, 585, 386, 188], "600 K": [866, 668, 470, 275], "900 K": [927, 729, 531, 335]}, "seebeck_coefficient_with_scattering_by_density_of_states_microvolt_per_K": {"300 K": [741, 543, 344, 149], "600 K": [863, 665, 468, 278], "900 K": [957, 760, 562, 369]}, "conductivity_over_relaxation_time_1e18_per_ohm_m_s": {"300 K": [0.0021, 0.021, 0.21, 1.9], "600 K": [0.0011, 0.011, 0.11, 1.1], "900 K": [0.00097, 0.0097, 0.097, 0.95]}, "fermi_level_below_the_valence_band_top_eV": {"300 K": [-0.19, -0.13, -0.07, -0.01], "600 K": [-0.44, -0.32, -0.2, -0.08], "900 K": [-0.69, -0.51, -0.33, -0.15]}, "conductivity_mass_in_electron_masses": {"300 K": [13, 13, 13, 15], "600 K": [25, 25, 25, 26], "900 K": [29, 29, 29, 30]}, "seebeck_mass_in_electron_masses": {"300 K": [9.4, 9.4, 9.4, 8.7], "600 K": [9.0, 9.0, 9.0, 9.0], "900 K": [9.5, 9.6, 9.6, 9.7]}, "highest_power_factor_over_relaxation_time_1e10_W_per_m_K2_s": {"300 K": 6.6, "600 K": 8.1, "900 K": 11}, "doping_at_that_power_factor_per_cm3": {"300 K": 9e+20, "600 K": 1e+21, "900 K": 1e+21}, "seebeck_coefficient_at_that_power_factor_microvolt_per_K": {"300 K": 195, "600 K": 275, "900 K": 335}, "gap_of_these_bands_eV": 2.51}, "ground_state": {"method": "r²SCAN", "program": "dft", "energy_above_hull_meV_per_atom": 0, "magnetic_order": "none"}, "notes_on_the_results": {"notes": ["The holes are so heavy that they may hop rather than move in bands, which the calculation assumes.", "The bands have a gap of 2.51 eV, against a gap of 2.57 eV without spin–orbit coupling.", "Within 0.3 eV of their top, the valence bands have maxima at X (3 valleys), at X (3 valleys, 0.13 eV lower), at L (4 valleys, 0.15 eV lower) and at Γ (one valley, 0.18 eV lower). Valleys with a barrier of under 15 meV between them count as one.", "The highest power factor is sought among the dopings of 10¹⁷ to 10²¹ per cm³ that give the coefficient the carriers' own sign, and leave the Fermi level within 0.5 eV of the gap. At 600 and 900 K it is still rising at one of those limits."]}, "run_times": {"this_property": ["r²SCAN+SOC single point with band energies, 2 runs (15 atoms, 4×4×4 k-mesh): 7 s (bands at 20 k-points) and 8 s (bands at 41 k-points) on 16 vCPUs.", "BoltzTraP2, band interpolation and Boltzmann transport (15 atoms, 11 bands, 37 irreducible k-points): 6 s on 4 vCPUs (AMD EPYC).", "BoltzTraP2, band interpolation and search for valleys (15 atoms, 11 bands, 37 irreducible k-points): 3 s on 4 vCPUs (AMD EPYC).", "Together these used 4.6 vCPU-minutes."]}}